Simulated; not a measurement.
{"property": "capture of carriers at a defect's level", "host": "β-Si₃N₄", "formula": "Si3N4", "space_group": "P6_3/m", "defect": "Al on a site of Si next to O on a site of N", "symbol": "Al_Si–O_N", "level": "(0/-1)", "lies_on": "site 1 of N's 2 kinds (3 Si at a mean 1.73 Å in the crystal)", "series": ["Capture at the levels of Al_Si–O_N in β-Si₃N₄", "Capture at the (0/-1) level of Al_Si in β-Si₃N₄, alone and with a neighbouring defect", "Capture at the (0/-1) level of O_N in β-Si₃N₄, alone and with a neighbouring defect"], "method": "Every value is calculated by DFT, and not measured, in our plane-wave PAW DFT code. Each is under its method's name: the screened hybrid HSE06; DD-r²SCAN, which is r²SCAN with a share of 1/ε∞ = 0.248 of unscreened exact exchange; the middle-range hybrid HISS; or plain r²SCAN, whose gap is too narrow. The cell has 168 sites, on r²SCAN's lattice, with one mean-value k-point and smooth cutoffs centred on 510 eV (HSE06 and HISS) and 540 eV (DD-r²SCAN and r²SCAN). Each charge's start came from a search of many sites, shapes and spins in r²SCAN and HSE06, on an earlier build. HSE06 relaxed those starts. To find two states that a downhill path joins, one charge's structure is then given the other charge and relaxed. Each method relaxed both states at those spins, and followed each along the line through the minima, with closed shells kept unpolarised. Lower electronic states were searched for at both minima's structures, and not at the other points. The points take a looser SCF tolerance than the default, which moved a test's energy by under 0.2 meV. Where the carrier leaves its orbital on the defect, the difference of the two curves is extended as a straight line. Levels have Kumagai and Oba's correction (Phys. Rev. B 89, 195205), and count from that method's own band edges. The ions beyond the cell are added, as a second vibration that a point charge displaces, to the relaxation energies, Huang–Rhys factors, light, barriers and cross-sections. Cross-sections follow Alkauskas, Yan and Van de Walle (Phys. Rev. B 90, 075202), on each method's anharmonic curves. All take HSE06's electron–phonon coupling with the bands within 26 meV of the edge, uncorrected for the cell's charge, and a point charge's Sommerfeld factor at HSE06's harmonic mean mass. That analysis is by our own code. There is no spin–orbit coupling, dispersion term, vibrational entropy or narrowing of the gap by vibrations.", "lab_check": {"result": "This kind missed most of the marks that were set before it was compared with measurements. Only its levels passed. The figures are HSE06's, mostly for Si, Ge and GaN, and no gate oxide or silicon nitride was checked.", "levels": "Passed in HSE06 and DD-r²SCAN, and missed in the other two. 55 of 57 were found, and missed by 0.13 eV on average (10% of the gap), and by up to 0.67. DD-r²SCAN's missed by 0.13, HISS's by 0.18 and r²SCAN's by 0.28. Differences within a host missed by 0.14 eV, which is 90% of their mean size, though those over 0.2 eV had the right sign in 93% of pairs. The only three in oxides (Ga₂O₃ and ZnO) were all about 0.4 eV too shallow (34 to 71% of their depth). HSE06's gaps of GaN and AlN are 8% too narrow, and the other hybrids' 5 to 16% too wide. Oxides' gaps may be further off.", "relaxation_energies": "Missed. 20 were too large by 0.17 eV on average (53% of the measured mean), as an offset and not a factor, and the other hybrids' were larger still. In GaN about 0.07 eV of that comes from how the measured ones are defined. Changes within a host were good to 28%, and those over 0.1 eV had the right sign in 96% of pairs. Ten phonon energies were 37% too low, largely as they leave out the ions beyond the cell.", "light": "Missed. All 16 energies were too low, by 0.45 eV on average (17%; DD-r²SCAN's missed by 12% and HISS's by 11%) and by up to 1.3 in ZnO, though changes over 0.2 eV within a host all had the right sign. Ten widths in GaN were within 11% on average, but their order was unreliable.", "cross_sections": "Missed badly. 30 of 44 got a value. The 16 that release under three times their relaxation energy were off by a median factor of 10, and by up to 10⁵. The other 14 were off by a median factor of about 6,000, and by up to 10¹⁰ or more, nearly all too low, as were all 7 at attractive centres.", "barriers": "Missed. The cross-sections' own had a value for only 11, which missed by 0.02 eV on average, or as much as their size. Of the 16 classical barriers on the curves, 8 were under 0.1 eV, and the rest were 0.12 to 2.3 eV. So a high barrier or a small cross-section here doesn't show that the real capture is slow."}, "known_error": "A random sample, of 69 levels of 25 defects, was repeated in HSE06 in a cell about twice as large, at one k-point. In gaps over 2 eV the levels moved by 0.3% of the gap on average, the relaxation energies by 1.5% of their mean and the barriers by 5% of theirs. In narrower gaps those were 1.3%, 7% and 27%, the last mostly in a few cases. Cross-sections typically moved under twofold, but at worst by over 10⁵ (in Ge). By the later, fuller set of those repeats, about one in nine distances between the minima, and one in seven Huang–Rhys factors, moved by 10% or more. Searching 26 crossings in all coordinates changed their barriers by about 20% of their mean, and lowered 5 by over 0.1 eV. In a small cell, VASP's HSE06 repeated 172 sums of the two relaxation energies to 0.3% of their mean in the wider gaps, and to 0.5% in the narrower. In one more it ended in another electronic state, and was 55% higher. A barrier that rests on an extended curve is rough. Searching 61 defects again, with three times the random moves, found a lower state at 7 of their 183 stable charges (4%).", "definitions": "Q is the mass-weighted distance along the straight line from the higher charge's minimum (x = 0) to the lower's (x = 1). A charge's relaxation energy is its energy at the other's structure above its own minimum. Its phonon energy is from the cell's curvature along Q about that minimum, and its Huang–Rhys factor counts the phonons in its relaxation. A barrier on the curves is the least classical energy at which the two states meet, with the carrier at its band's edge. Tunnelling or a crossing off the line can make a real activation energy far lower, and a repulsive centre's field adds to it. Marcus's is (released − λ)²/4λ, for the mean relaxation energy λ, where the two are within twofold. A capture is inverted if it releases more than the final charge's relaxation energy. Light's energies are vertical ones, between the level and that band's edge. They're given where they lie in the gap and both charges keep the carrier on the defect, and don't show that it glows. A width is at half height, for a Gaussian. It takes one vibration along the line for all those in the cell, and so is narrower than they would give wherever soft and stiff ones both take part. A cross-section is for direct capture by many phonons alone, into one final structure, and is the coefficient over √(3kT/m), with the density-of-states mass. It leaves out capture through excited or hydrogen-like states, other vibrations, Auger capture and light, so a real one can be far larger. The carrier is taken to be in its band, though many oxides trap holes by themselves. A host's atom between the sites, with an empty site beside it, has sometimes just swung aside by about 1 Å, with its bonds whole. A small v is a vacancy.", "notes_with_values_in_HSE06_unless_they_name_another_method": ["Some of these results are doubtful; see the notes after them."], "band_gap_eV": {"HSE06": 5.77, "DD-r²SCAN": 6.95, "HISS": 6.62, "r²SCAN": 4.99}, "level_above_valence_band_eV": {"HSE06": 5.3, "DD-r²SCAN": 5.81, "HISS": 5.89, "r²SCAN": 4.57}, "distance_between_the_minima_u½Å": {"HSE06": 5.93, "DD-r²SCAN": 5.87, "HISS": 5.83, "r²SCAN": 5.9}, "longest_move_of_an_atom_Å": {"HSE06": 1.07, "DD-r²SCAN": 1.05, "HISS": 1.04, "r²SCAN": 1.06}, "part_of_each_relaxation_energy_from_ions_beyond_the_cell_eV": 0.21, "states": [{"charge": 0, "net_spin_μB": 0, "structure_in_HSE06": "One O lies on a 3-fold site of N, with 2 Si at 1.73 Å and 1 Al at 1.89 Å. One Al lies on a 4-fold site of Si, with 3 N at 1.81 Å and 1 O at 1.89 Å. Those two atoms are 1.89 Å apart.", "relaxation_energy_eV": {"HSE06": 3.44, "DD-r²SCAN": 3.49, "HISS": 3.57, "r²SCAN": 3.32}, "phonon_energy_meV": {"HSE06": 67, "DD-r²SCAN": 68, "HISS": 69, "r²SCAN": 66}, "Huang_Rhys_factor": {"HSE06": 50.0, "DD-r²SCAN": 50.0, "HISS": 51.0, "r²SCAN": 48.0}}, {"charge": -1, "net_spin_μB": 1, "structure_in_HSE06": "One Si lies between the sites, with 3 N at 1.73 to 1.75 Å. One O lies on a 3-fold site of N, with 1 Si at 1.59 Å and 1 Al at 1.74 Å. One Al lies on a 4-fold site of Si, with 1 O at 1.74 Å and 3 N at 1.84 to 1.85 Å. A 4-fold site of Si is empty, 1.13 Å from the Si, 1.83 Å from the O and 2.92 Å from the Al.", "relaxation_is_a_rough_one_from_an_extended_curve_in": "HSE06, DD-r²SCAN, HISS and r²SCAN", "relaxation_energy_eV": {"HSE06": 2.1, "DD-r²SCAN": 2.43, "HISS": 2.41, "r²SCAN": 2.04}, "phonon_energy_meV": {"HSE06": 38, "DD-r²SCAN": 39, "HISS": 39, "r²SCAN": 38}, "Huang_Rhys_factor": {"HSE06": 51.0, "DD-r²SCAN": 58.0, "HISS": 58.0, "r²SCAN": 50.0}}], "electron_capture": {"reaction": "Al_Si–O_N(0) + e⁻ → Al_Si–O_N(-1)", "centre": "neutral", "energy_released_eV": {"HSE06": 0.46, "DD-r²SCAN": 1.14, "HISS": 0.73, "r²SCAN": 0.42}, "barrier_rests_on_an_extended_curve_in": "HSE06, DD-r²SCAN, HISS and r²SCAN", "Marcus's_barrier_eV": {"HSE06": 0.48, "DD-r²SCAN": 0.28, "HISS": 0.43, "r²SCAN": 0.48}, "absorbed_light_that_frees_the_carrier_eV": {"HSE06": 3.9, "DD-r²SCAN": 4.64, "HISS": 4.31, "r²SCAN": 3.74}, "direct_multiphonon_cross_section_at_300_K_cm²": {"HSE06": "under 1e-24", "DD-r²SCAN": 7.7e-22, "HISS": "under 1e-24", "r²SCAN": "under 1e-24"}, "in_HSE06": {"coupling_eV_per_u½Å": 0.032, "coupling_taken_at": "Al_Si–O_N(-1)", "Sommerfeld_factor_at_300_K": 1.0}}, "hole_capture": {"reaction": "Al_Si–O_N(-1) + h⁺ → Al_Si–O_N(0)", "centre": "attractive", "energy_released_eV": {"HSE06": 5.3, "DD-r²SCAN": 5.81, "HISS": 5.89, "r²SCAN": 4.57}, "Marcus's_barrier_eV": {"HSE06": 0.58, "DD-r²SCAN": 0.68, "HISS": 0.7, "r²SCAN": 0.33}, "emitted_light_eV": {"HSE06": 1.87, "DD-r²SCAN": 2.32, "HISS": 2.32, "r²SCAN": 1.25}, "its_width_at_0_K_eV": {"HSE06": 0.57, "DD-r²SCAN": 0.59, "HISS": 0.6, "r²SCAN": 0.56}, "doubts_on_the_cross_section": "The coupling along the line is very weak, as it is where symmetry forbids it, so other vibrations, or a band just past the edge, may carry the capture. An attractive centre often captures much faster through its hydrogen-like states.", "direct_multiphonon_cross_section_at_300_K_cm²": {"HSE06": 1.2e-23, "DD-r²SCAN": "under 1e-24", "HISS": "under 1e-24", "r²SCAN": 2e-20}, "in_HSE06": {"coupling_eV_per_u½Å": 0.0027, "coupling_taken_at": "Al_Si–O_N(-1)", "Sommerfeld_factor_at_300_K": 21.0, "coefficient_at_300_K_cm³_per_s": 1.3e-16, "cross_section_cm²": {"150 K": 5e-24, "450 K": 4.2e-23}, "its_activation_energy_near_300_K_eV": 0.06}}, "agreement_between_methods": {"the_level_lies": {"in the gap's upper half": "HSE06, DD-r²SCAN, HISS and r²SCAN"}, "the_lower_barrier_on_the_curves_is": {"the electron's": "HSE06, DD-r²SCAN and HISS", "the hole's": "r²SCAN"}, "the_electron's_capture_is": {"not inverted": "HSE06, DD-r²SCAN, HISS and r²SCAN"}, "the_hole's_capture_is": {"inverted": "HSE06, DD-r²SCAN, HISS and r²SCAN"}, "range_of_λ_among_the_hybrids_as_percent_of_its_mean": 8}, "atoms_in_HSE06": {"orbital_that_takes_the_carrier": "By Löwdin's projections at x = 0.44 and one k-point, which can make like atoms differ, it has 55% on Si1 (mostly p), 6% on N4 (mostly p), 5% on N6 (mostly p) and 5% on N5 (mostly p), and 4% on the half of the atoms that is furthest from the defect.", "bonds_and_near_distances_that_change_most_Å_from_0_to_-1": ["Si1–O1 1.732 → 2.960", "O1–Al1 1.894 → 1.738", "Si2–O1 1.734 → 1.592", "N3–Al1 1.809 → 1.853", "Si1–N5 1.712 → 1.748", "Si1–N6 1.713 → 1.748"], "columns": "atom | place at x = 0, in Å from the defect's middle | move to x = 1, in Å | moments at x = 0 and 1, in μB | Bader charges likewise", "nearest_atoms": ["O1 | -0.13 -0.94 0.00 | -0.15 0.08 0.00 | 0.00 0.00 | -1.73 -1.69", "Al1 | 0.13 0.94 0.00 | -0.02 -0.10 0.00 | 0.00 0.00 | 2.52 2.53", "Si1 | 1.30 -1.92 0.00 | 0.94 -0.50 0.00 | 0.00 0.52 | 3.21 2.40", "Si2 | -1.76 -1.54 0.00 | 0.03 0.04 0.00 | 0.00 0.00 | 3.21 3.22", "N1 | 0.96 1.38 1.54 | -0.01 0.01 -0.01 | 0.00 0.00 | -2.41 -2.40", "N2 | 0.96 1.38 -1.54 | -0.01 0.01 0.01 | 0.00 0.00 | -2.41 -2.40", "N3 | -1.56 1.59 0.00 | 0.01 0.06 0.00 | 0.00 0.00 | -2.40 -2.40", "N4 | 2.62 -0.83 0.00 | 0.06 0.08 0.00 | 0.00 0.09 | -2.39 -2.40", "N5 | 1.28 -2.82 -1.46 | 0.12 -0.06 -0.01 | 0.00 0.06 | -2.39 -2.39", "N6 | 1.28 -2.82 1.46 | 0.12 -0.06 0.01 | 0.00 0.06 | -2.39 -2.39", "Si3 | 1.26 -1.86 -2.91 | 0.01 0.00 0.05 | 0.00 0.01 | 3.19 3.19", "Si4 | 1.26 -1.86 2.91 | 0.01 0.00 -0.05 | 0.00 0.01 | 3.19 3.19", "N7 | 2.31 -4.99 0.00 | -0.05 -0.06 0.00 | 0.00 0.05 | -2.39 -2.39"]}, "curves_in_HSE06": {"columns": "x | Q in u½Å | the cell's energy in eV above its own minimum, of Al_Si–O_N(0) | of Al_Si–O_N(-1). Brackets mark a point that the curve leaves out, as one charge's electrons are changing their state there or before it, and a dash one that wasn't obtained.", "points": ["-0.29 | -1.72 | 2.669 | (3.571)", "-0.23 | -1.37 | 1.455 | (2.365)", "-0.17 | -0.98 | 0.636 | (1.551)", "-0.11 | -0.67 | 0.258 | (1.176)", "0.00 | 0.00 | 0.000 | (0.922)", "0.11 | 0.66 | 0.154 | (1.071)", "0.22 | 1.32 | 0.493 | (1.281)", "0.33 | 1.98 | 0.894 | 1.271", "0.44 | 2.64 | 1.292 | 1.108", "0.56 | 3.29 | 1.664 | 0.850", "0.67 | 3.95 | 2.016 | 0.552", "0.78 | 4.61 | 2.371 | 0.275", "0.89 | 5.27 | 2.765 | 0.075", "1.00 | 5.93 | 3.230 | 0.000", "1.16 | 6.85 | 4.041 | 0.164", "1.29 | 7.68 | 4.951 | 0.605", "1.45 | 8.58 | 6.116 | 1.389", "1.61 | 9.57 | 7.572 | 2.570"]}, "host_crystal": {"primitive_cell_Å": ["0.0000 0.0000 -2.9061", "3.8027 -6.5865 0.0000", "-7.6055 0.0000 0.0000"], "supercell_matrix": [[0, 2, 1], [0, 1, -1], [-4, -1, 0]], "nearest_image_Å": 13.2, "means_over_directions_in_r²SCAN": {"optical_permittivity": 4.02, "static_permittivity": 7.75, "mean_longitudinal_optical_phonon_meV": 130}, "masses_of_one_band_and_valley_in_HSE06": {"electron": {"density_of_states": 0.71, "harmonic_mean": 0.47}, "hole": {"density_of_states": 1.0, "harmonic_mean": 0.96}}}, "notes_on_the_results": {"notes_with_values_in_HSE06_unless_they_name_another_method": ["Al_Si–O_N(-1) is never the lowest charge (a negative U), by at least 0.58 eV: 0 and -2 are equal at 4.72 eV from the valence band's edge.", "In HSE06, DD-r²SCAN, HISS and r²SCAN an atom moves by over 0.6 Å, so one straight vibration describes the change only roughly."]}, "run_times": ["HSE06 relaxation and search for lower electronic states in our DFT code, 3 runs (168 atoms): 19 to 24 s each on one H100.", "HSE06 in our DFT code: both charges' relaxations, the points of both curves, and the searches for lower electronic states (168 atoms): 189 s on one H100.", "HSE06 relaxation of the perfect supercell, and band edges in the primitive cell, in our DFT code (168 atoms): 12 s on one H200.", "HSE06 electron–phonon couplings with the band edges in our DFT code (168 atoms): 71 s on one H100.", "DD-r²SCAN in our DFT code: both charges' relaxations, the points of both curves, and the searches for lower electronic states (168 atoms): 221 s on one H100.", "DD-r²SCAN relaxation of the perfect supercell, and band edges in the primitive cell, in our DFT code (168 atoms): 16 s on one H200.", "HISS in our DFT code: both charges' relaxations, the points of both curves, and the searches for lower electronic states (168 atoms): 238 s on one H100.", "HISS relaxation of the perfect supercell, and band edges in the primitive cell, in our DFT code (168 atoms): 27 s on one H200.", "r²SCAN in our DFT code: both charges' relaxations, the points of both curves, and the searches for lower electronic states (168 atoms): 836 s on 32 vCPUs (AMD EPYC 9755).", "r²SCAN relaxation of the perfect supercell, and band edges in the primitive cell, in our DFT code (168 atoms): 9 s on 32 vCPUs (AMD EPYC)."]}